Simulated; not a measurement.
{"formula": "Rb2PdBr3Cl", "space_group": "Amm2", "property": "band gap", "method": {"name": "HSE06, without phonons or spin–orbit coupling, but for the values that name the coupling", "program": "dft", "known_error": "We have no test on such crystals, and in our tests on nine compounds of Pd, Pt or Ir without moments, none an oxide, fluoride or chloride, HSE06 missed the measured gap by 0.3 eV on average, either way."}, "notes": ["If this gap lies between the filled and the empty d levels of Pd, excitations within that shell can absorb light far below it.", "Coordinates of k are in the reciprocal axes of the conventional cell."], "values": {"band_gap_eV": 2.7, "gap_type": "direct", "valence_top_at": "zone-boundary point k = (0, 0, 1)", "conduction_bottom_at": "zone-boundary point k = (0, 0, 1)", "least_direct_gap_eV": 2.7, "band_gap_with_spin_orbit_eV": 2.62}, "structure": {"cell": {"a": 4.406, "b": 10.229, "c": 10.753}, "sites": [["Rb", "4d", 0, 0.2395, 0], ["Pd", "2b", 0.5, 0, 0.2503], ["Br", "2b", 0.5, 0, 0.4773], ["Br", "4e", 0.5, 0.2404, 0.2501], ["Cl", "2b", 0.5, 0, 0.0329]], "relaxed_in": "r²SCAN+rVV10", "starting_structure": "a calculated one from the Open Quantum Materials Database"}, "ground_state": {"method": "r²SCAN+rVV10", "program": "dft", "energy_above_hull_meV_per_atom": 1, "band_gap_eV": 1.52, "magnetic_order": "none"}, "notes_on_the_results": {"notes": ["The gap with spin–orbit coupling is HSE06's, less the 0.08 eV that the coupling takes from the gap in r²SCAN on this structure."]}, "run_times": {"this_property": ["HSE06 single point with band energies, 2 runs (7 atoms, 45 k-points): 12 s (bands at 1 k-point) and 13 s (bands at 5 k-points) on 16 vCPUs (AMD EPYC).", "r²SCAN single point, 2 runs (7 atoms): 7 s (45 k-points) and 13 s (168 k-points) on 4 vCPUs (AMD EPYC).", "r²SCAN single point with band energies, 2 runs (7 atoms, 45 k-points): 9 s (bands at 10 k-points) and 15 s (bands at 59 k-points) on 4 vCPUs (AMD EPYC).", "r²SCAN+SOC single point with band energies (7 atoms, 45 k-points, with a search for the band edges over many further k-points): 20 s on 16 vCPUs (AMD EPYC).", "Together these used 15 vCPU-minutes.", "Of these, the runs added for a study of the band edges with spin–orbit coupling (methods run: r²SCAN, r²SCAN+SOC) used 8.3 vCPU-minutes.", "A calculation may also rest on runs that weren't added for it."]}}